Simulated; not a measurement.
{"formula": "NiPdGe2", "space_group": "Pmn2_1", "property": "optical response and colour of a metal", "method": {"name": "r²SCAN", "program": "dft", "known_error": "In our tests on 21 metals, its reflectance near 633 nm missed the measured one by 4 percentage points in the median, but by 19 to 28 in copper, TiN and AuAl₂, and in an earlier test by 38 in VN."}, "notes": ["The spectrum is that of independent particles, without local fields or spin–orbit coupling. The free electrons' damping isn't calculated, but taken as 0.1 eV. The transitions between bands are smeared by 0.1 eV, and their lifetimes, which would smooth peaks and dips, are left out.", "A reflectance is a flat surface's at normal incidence, and the colour is that of its mirror reflection in daylight. They and ε are means over polarisations. The film is free-standing and has that mean ε, and the sunlight is AM1.5G. The sphere is far smaller than the wavelength, and a value for a range is a mean over photon energy.", "The lowest plasmon is taken as the first energy at which ε₁ rises through zero with an ε₂ under 2, or under 5 if that zero is sharp. The strongest peak of energy loss can lie far higher. Over 8 eV ε₁ often grazes zero, so the plasmon can be many eV wide, and another zero could have counted. Its energy hasn't been tested against measurement."], "caution": "The crystal's structure or ground state is in some doubt; see the notes after the results.", "values": {"unscreened_plasma_energy_of_free_electrons_eV": 5.01, "least_unscreened_plasma_energy_over_polarisations_eV": 4.5, "polarisation_of_plasmon_and_onset": "along b", "lowest_plasmon_eV": 18.1, "interband_onset_eV": null, "reflectance_percent": {"450 nm": 52, "550 nm": 57, "633 nm": 56, "650 nm": 55}, "permittivity_at_633_nm": {"ε1": 3.0, "ε2": 25}, "interband_ε2": {"0.5 eV": 43, "0.75 eV": 31, "1 eV": 23, "1.25 eV": 24, "1.5 eV": 24, "2 eV": 25, "3 eV": 15, "5 eV": 9.5}, "colour_CIELAB": {"L*": 80, "a*": 0, "b*": 4, "C*": 4}, "sunlight_absorbed_by_an_opaque_piece_percent": 42, "daylight_through_a_10_nm_film_percent": 20, "width_of_hyperbolic_range_eV": 0.0, "absorption_of_a_small_sphere_in_water_um2_per_um3": {"400 to 700 nm": 13, "700 to 1350 nm": 5.4}, "mean_interband_ε2_from_800_to_2500_nm": 27}, "structure": {"cell": {"a": 3.504, "b": 5.576, "c": 6.058}, "sites": [["Ni", "2a", 0, 0.249, 0], ["Pd", "2a", 0, 0.7412, 0.1171], ["Ge", "2a", 0, 0.0559, 0.388], ["Ge", "2a", 0, 0.5726, 0.7218]], "relaxed_in": "r²SCAN", "starting_structure": "a calculated one from the Open Quantum Materials Database"}, "ground_state": {"method": "r²SCAN", "program": "dft", "energy_above_hull_meV_per_atom": 45, "magnetic_order": "none"}, "notes_on_the_results": {"notes": ["The free electrons' plasma energy is 5.01 eV (5.2 along a, 5.3 along b and 4.5 along c). The plasmon is given for light polarised along b, where the crystal conducts best. That polarisation's ε₁ first rises through zero at 1.15 eV, but with an ε₂ of 19 that is too damped to count as a plasmon. The lowest zero that is sharp, or has little loss, is the plasmon at 18.10 eV.", "For light polarised along b, the ε₂ of the transitions between bands is already over 1 at 0.3 eV, the lowest energy that is looked at, so no onset is given. A clear window, in which it stays under 1 just above the plasmon, is looked for only where the plasmon lies under 5 eV.", "At 633 nm, by axis, ε is −3.7 + 27i along a, 9.0 + 24i along b and 3.7 + 25i along c. Depending on the polarisation, it reflects 61% along a, 52% along b and 55% along c, a contrast of 9 points.", "The absorption of a small sphere of it in water has no strong, clear peak between 0.5 and 5 eV, but rises to 55 μm² per μm³ by 5 eV. The sphere's plasmon needs ε₁ near −3.5 and a small ε₂.", "From 1.06 eV to 2.71 eV, ε₁ is negative for one polarisation and positive for another, and that is the widest of several such stretches. But to count as hyperbolic it has to be larger in size than ε₂ in both, and no such range is 0.05 eV wide. Within that stretch it comes nearest at 2.08 eV, where ε is −6.2 + 24i along a, 6.6 + 26i along b and 1.4 + 25i along c.", "The remaining notes are on the crystal's structure and ground state.", "Another structure of this formula, one from the Materials Project in space group Pmc2_1, lies 31 meV per atom below the crystal."]}, "run_times": {"this_property": ["r²SCAN single point with independent-particle optics (8 atoms, 480 k-points, 120-point k-mesh for the optics, 123 bands, k·p interpolation between the k-points): 2.2 min on 4 vCPUs (Intel Xeon)."]}}